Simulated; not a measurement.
{"formula": "Sc5Co", "space_group": "C2/m", "property": "relaxed structure and formation energy", "method": {"name": "r²SCAN", "program": "dft", "known_error": "On magnetic metals in our tests, it missed measured formation enthalpies by 0.08 eV per atom and volumes by 2% on average. Its competing phases and elements may have used any of our builds. Put on one zero, their energies agreed within 0.13 meV per atom in nine of ten, but about one magnetic run in fifty ended in another state."}, "notes": ["A learned potential took the relaxation's first steps, and DFT finished it. No distortion of lower symmetry was looked for, except any that an order of spins or orbitals brings, so the crystal may be unstable against one.", "The hull is built from a list of measured and predicted phases of these elements, in the same method. Most of those were relaxed by a learned potential and then loosely by DFT, which in a few left the potential's cell as it was.", "In our tests the cohesive energies of 22 transition metals missed by 0.4 eV per atom on average, and a compound carries its elements' errors in proportion.", "The states at the Fermi level are averaged over about 0.1 eV.", "A label such as Sc1 counts that element's sites, in the structure's order.", "The formation energy is relative to hcp Sc (ferromagnetic in r²SCAN, unlike the real metal; the moments lower that metal by about 40 meV per Sc atom) and ferromagnetic fcc Co (lower in r²SCAN than its usual form).", "Our list of phases has no other structure of this formula, so none was compared.", "r²SCAN puts the magnetic metals Cr, Fe and Co too low in energy beside many of their compounds, so one that has been made can seem unstable, most of all where that element is among its competing phases. In our tests, the formation energies of CoSb, Co₂P, Zr₂Co, HfCo₂, FeGe, FeSi and Cr₃Si lay about 0.1 to 0.2 eV per atom above measured ones, but those of Pt's alloys with Cr or Fe (CrPt₃, FePt, FePt₃ and Fe₃Pt) lay about as far below.", "r²SCAN can give a metal moments that are too large, or that the real one lacks, and can choose the wrong order."], "values": {"formation_energy_eV_per_atom": -0.063, "energy_above_hull_meV_per_atom": 36, "cohesive_energy_eV_per_atom": 4.21, "band_gap_eV": 0.0, "states_at_fermi_level_per_eV_per_atom": 0.77, "unenhanced_sommerfeld_coefficient_mJ_per_K2_per_mol_of_atoms": 1.81, "density_g_per_cm3": 3.59, "volume_Å3_per_atom": 21.87, "magnetic_order": "ferromagnetic", "kind_of_order_is_decided_in_this_method": true, "net_moment_μB_per_formula_unit": 0.89, "dimensions_of_bonding": 3, "is_polar": false, "nearest_neighbours_Å": {"Sc–Co": 2.65, "Sc–Sc": 3.07}, "neighbours": {"Sc1": "12 Sc at 3.16 to 3.43 Å", "Sc2": "2 Co at 2.83 Å and 11 Sc at 3.09 to 3.51 Å", "Sc3": "2 Co at 2.65 Å (77° apart) and 10 Sc at 3.07 to 3.34 Å", "Co": "8 Sc (4 at 2.65 and 4 at 2.83 Å) [cube]"}, "shortest_distances_of_other_pairs_Å": {"Co–Co": 3.3}, "lowest_mixture_of_other_formulas": [{"formula": "Sc", "share_of_atoms": 0.667}, {"formula": "ScCo", "space_group": "Pm-3m", "share_of_atoms": 0.333, "formation_energy_eV_per_atom": -0.295, "structure_is_from": "the Materials Project"}], "energy_above_that_mixture_meV_per_atom": 36}, "structure": {"cell": {"a": 11.111, "b": 3.299, "c": 7.731, "beta": 112.15}, "sites": [["Sc", "2a", 0, 0, 0], ["Sc", "4i", 0.3326, 0, 0.2124], ["Sc", "4i", 0.3661, 0, 0.628], ["Co", "2c", 0, 0, 0.5]], "relaxed_in": "r²SCAN", "before_relaxation": {"source": "a calculated one from the Alexandria database", "space_group": "C2/m", "cell": {"a": 11.035, "b": 3.289, "c": 7.614, "beta": 111.57}, "sites": [["Sc", "2a", 0, 0, 0], ["Sc", "4i", 0.3333, 0, 0.2107], ["Sc", "4i", 0.3682, 0, 0.6285], ["Co", "2c", 0, 0, 0.5]]}}, "notes_on_the_results": {"notes": ["The relaxed crystal is itself among the listed phases, one from Alexandria."]}, "run_times": {"relaxation_and_ground_state": ["The learned potential PET-OMat, first guess at the structure, which DFT may not use (6 atoms): 9 s on 4 vCPUs (Intel Xeon).", "r²SCAN single point, 17 runs: from 10 s (6 atoms, 288 k-points, light settings) to 8.7 min (24 atoms, 72 k-points, spin-polarised, light settings) on 4 vCPUs, summing to 41 min.", "r²SCAN relaxation, 2 runs (spin-polarised, 5 steps): 70 s (6 atoms, 288 k-points) and 2.2 min (12 atoms, 144 k-points) on 4 vCPUs (Intel Xeon 6975P-C).", "r²SCAN single point with band energies (6 atoms, 960 k-points, bands at 488 k-points, spin-polarised): 2.0 min on 4 vCPUs (AMD EPYC).", "Together these used 3.1 vCPU-hours."]}}